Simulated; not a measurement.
{"formula": "V5O12", "space_group": "C2", "property": "band gap", "method": {"name": "HSE06, without phonons or spin–orbit coupling", "program": "dft", "known_error": "In our tests on seven magnetic oxides of Ti or V, HSE06's gap was 0.9 to 2.2 eV wider than the measured one."}, "notes": ["The least direct gap is taken within one spin.", "HSE06's band edges were sought on its k-mesh, at points where the ground state's bands lie at or near their edges, and where its own levels pointed to a narrower gap. So a place that symmetry doesn't fix is usually taken from those bands, and is only rough.", "HSE06 can hold up moments and open a false gap in a compound that is really a metal, as many with one d electron or a mixed valence are.", "Coordinates of k are in the reciprocal axes of the conventional cell.", "The remaining notes are on the crystal's structure and ground state.", "r²SCAN+U can choose the wrong magnetic order, or give one to a crystal that really has none.", "A U can give moments to a compound with one d electron that really has none, as it does the metal SrVO₃, and VO₂, whose ions really pair."], "caution": "The crystal's structure or ground state is in some doubt; see the notes after the results.", "structure": {"cell": {"a": 5.37, "b": 8.171, "c": 8.945, "beta": 95.15}, "sites": [["V", "2a", 0, 0, 0], ["V", "2a", 0, 0.3849, 0], ["V", "2b", 0, 0.8193, 0.5], ["V", "4c", 0.2083, 0.1686, 0.2809], ["O", "4c", 0.048, 0.1911, 0.8678], ["O", "4c", 0.0487, 0.6859, 0.3569], ["O", "4c", 0.1141, 0.0131, 0.3745], ["O", "4c", 0.166, 0.5182, 0.888], ["O", "4c", 0.1779, 0.331, 0.4018], ["O", "4c", 0.1841, 0.862, 0.8965]], "relaxed_in": "r²SCAN+U (U = 1 eV on V)", "starting_structure": "a calculated one from the Alexandria database"}, "values": {"band_gap_eV": 2.0, "gap_type": "indirect", "valence_top_at": "near k = (0.53, 0, 0.33)", "conduction_bottom_at": "zone-boundary point k = (0.5, 0.5, −0.5)", "least_direct_gap_eV": 2.03, "least_direct_gap_at": "zone-boundary point k = (0.5, 0.5, −0.5)", "sizes_of_the_largest_moments_within_atomic_spheres_μB": {"V": 0.73}}, "ground_state": {"method": "r²SCAN+U", "program": "dft", "energy_above_hull_meV_per_atom": 109, "band_gap_eV": 0.76, "magnetic_order": "ferromagnetic", "kind_of_order_is_decided_in_this_method": false}, "notes_on_the_results": {"notes": ["Both edges belong to the majority spin.", "The remaining notes are on the crystal's structure and ground state.", "Another structure of this formula, one from the Materials Project in space group P2_1/c, lies 81 meV per atom below the crystal.", "The magnetic order is undecided, since the lowest states are too close to rank with confidence."]}, "run_times": {"this_property": ["HSE06 single point with band energies (17 atoms, 45 k-points, bands at 7 k-points, spin-polarised): 50 s on 16 vCPUs (AMD EPYC)."]}}